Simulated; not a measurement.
{"series": "Binding of L, with a charge of −1, to give Ti(IV) with 6 × L, at a net charge of −2", "what_changes": "the ligand L", "about": "These values are gathered from the members' own records, and the series may have further members that aren't given here. A pair of members is compared in the methods that have both. The methods disagree on it if two put it in opposite orders, each by more than any stated margin, and it's otherwise too close to tell if one is within that margin. Signs are counted likewise. A percentage is null where the mean size is within the margin. Agreement between methods doesn't show that they're right.", "quantities": [{"quantity": "log₁₀ K of binding, with 12 outer waters", "methods_and_checks": ["Single points in def2-TZVPD and SMD water, with any CCSD(T) in a local approximation (DLPNO) and near its basis limit, on B3LYP-D4's structures and vibrations of the lowest forms that a learned potential proposed, at 25 °C. Any CCSD(T) has ωB97M-V's outer waters. All methods share their arrangements, which scatter by about 6 kJ/mol a solute, so small differences between members may be chance. Against 553 binding constants that were measured, or follow from measured constants, ωB97M-V's values with 12 outer waters were 2.5 powers of ten off on average (50% of their mean size), with a mean error of +1.8. The other methods' average misses were: PBE0-D3(BJ) 3.3, r²SCAN-D4 2.9, CCSD(T) 2.5 (on 131). Between like-charged cases that differ only in the ion or the ligand, the 2741 changes were off by 67% of their measured mean size, and 92% of the 1754 of a power of ten or more had the right sign. Within one oxidation state, the 2708 changes were off by 67% of their measured mean size, and 92% of the 1736 of a power of ten or more had the right sign. The check of ωB97M-V, whose marks were 2 powers of ten, 50% and 85%, was missed.", "The local approximation can err more for a metal's oxo ions than for other species. On seven such reactions it was within 0.04 eV of canonical CCSD(T) for four, and off by 1.0, 2.2 and 2.3 powers of ten for the rest, the last being for HMnO₄'s pKa with no outer waters, which it puts at −2.0 against the canonical −4.3 (about 50% off)."], "members": [{"member": "chloride, as Cl⁻", "note": "[TiCl₅(H₂O)]⁻ + Cl⁻ ⇌ [TiCl₆]²⁻ + H₂O.", "ωB97M-V": -4.9, "PBE0-D3(BJ)": -5.1, "r²SCAN-D4": -6.3, "CCSD(T)": -3.2}, {"member": "fluoride, as F⁻", "note": "[TiF₅(H₂O)]⁻ + F⁻ ⇌ [TiF₆]²⁻ + H₂O.", "ωB97M-V": 2.2, "PBE0-D3(BJ)": 1.3, "r²SCAN-D4": 0.9, "CCSD(T)": 3.3}], "agreement": {"margin": 0.5, "all methods": {"on_each_member's_sign": {"agree": 2, "disagree": 0}, "on_each_pair's_order": {"agree": 1, "disagree": 0}}, "PBE0-D3(BJ) against ωB97M-V": {"on_each_member's_sign": {"agree": 2, "disagree": 0}, "on_each_pair's_order": {"agree": 1, "disagree": 0}, "mean_difference": -0.55, "mean_absolute_difference_as_percent_of_the_mean_size": 15.5, "mean_absolute_difference_in_changes_between_members_as_percent_of_their_mean_size": 9.9}, "r²SCAN-D4 against ωB97M-V": {"on_each_member's_sign": {"agree": 2, "disagree": 0}, "on_each_pair's_order": {"agree": 1, "disagree": 0}, "mean_difference": -1.35, "mean_absolute_difference_as_percent_of_the_mean_size": 38.0, "mean_absolute_difference_in_changes_between_members_as_percent_of_their_mean_size": 1.4}, "CCSD(T) against ωB97M-V": {"on_each_member's_sign": {"agree": 2, "disagree": 0}, "on_each_pair's_order": {"agree": 1, "disagree": 0}, "mean_difference": 1.4, "mean_absolute_difference_as_percent_of_the_mean_size": 39.4, "mean_absolute_difference_in_changes_between_members_as_percent_of_their_mean_size": 8.5}}}, {"quantity": "log₁₀ K of binding, with no outer waters", "methods_and_checks": ["Single points in def2-TZVPD and SMD water, with any CCSD(T) in a local approximation (DLPNO) and near its basis limit, on B3LYP-D4's structures and vibrations of the lowest forms that a learned potential proposed, at 25 °C. Each species' form was chosen by ωB97M-V, allowing for outer waters, and so needn't be its lowest without them, or in another method. Against 553 binding constants that were measured, or follow from measured constants, ωB97M-V's values with no outer waters were 9.3 powers of ten off on average (185% of their mean size), with a mean error of +9.3. The other methods' average misses were: PBE0-D3(BJ) 10.0, r²SCAN-D4 10.1, LC-ωPBE-D3(BJ) 10.4, CCSD(T) 9.1 (on 188). Between like-charged cases that differ only in the ion or the ligand, the 2741 changes were off by 121% of their measured mean size, and 93% of the 1754 of a power of ten or more had the right sign. Within one oxidation state, the 2708 changes were off by 120% of their measured mean size, and 93% of the 1736 of a power of ten or more had the right sign. The check of ωB97M-V, whose marks were 2 powers of ten, 50% and 85%, was missed.", "The local approximation can err more for a metal's oxo ions than for other species. On seven such reactions it was within 0.04 eV of canonical CCSD(T) for four, and off by 1.0, 2.2 and 2.3 powers of ten for the rest, the last being for HMnO₄'s pKa with no outer waters, which it puts at −2.0 against the canonical −4.3 (about 50% off)."], "members": [{"member": "chloride, as Cl⁻", "note": "[TiCl₅(H₂O)]⁻ + Cl⁻ ⇌ [TiCl₆]²⁻ + H₂O.", "ωB97M-V": 2.0, "PBE0-D3(BJ)": 2.5, "r²SCAN-D4": 2.1, "LC-ωPBE-D3(BJ)": 2.3, "CCSD(T)": 3.7}, {"member": "fluoride, as F⁻", "note": "[TiF₅(H₂O)]⁻ + F⁻ ⇌ [TiF₆]²⁻ + H₂O.", "ωB97M-V": 15.0, "PBE0-D3(BJ)": 14.9, "r²SCAN-D4": 15.7, "LC-ωPBE-D3(BJ)": 14.3, "CCSD(T)": 16.2}], "agreement": {"margin": 0.5, "all methods": {"on_each_member's_sign": {"agree": 2, "disagree": 0}, "on_each_pair's_order": {"agree": 1, "disagree": 0}}, "PBE0-D3(BJ) against ωB97M-V": {"on_each_member's_sign": {"agree": 2, "disagree": 0}, "on_each_pair's_order": {"agree": 1, "disagree": 0}, "mean_difference": 0.2, "mean_absolute_difference_as_percent_of_the_mean_size": 3.5, "mean_absolute_difference_in_changes_between_members_as_percent_of_their_mean_size": 4.6}, "r²SCAN-D4 against ωB97M-V": {"on_each_member's_sign": {"agree": 2, "disagree": 0}, "on_each_pair's_order": {"agree": 1, "disagree": 0}, "mean_difference": 0.4, "mean_absolute_difference_as_percent_of_the_mean_size": 4.7, "mean_absolute_difference_in_changes_between_members_as_percent_of_their_mean_size": 4.6}, "LC-ωPBE-D3(BJ) against ωB97M-V": {"on_each_member's_sign": {"agree": 2, "disagree": 0}, "on_each_pair's_order": {"agree": 1, "disagree": 0}, "mean_difference": -0.2, "mean_absolute_difference_as_percent_of_the_mean_size": 5.9, "mean_absolute_difference_in_changes_between_members_as_percent_of_their_mean_size": 7.7}, "CCSD(T) against ωB97M-V": {"on_each_member's_sign": {"agree": 2, "disagree": 0}, "on_each_pair's_order": {"agree": 1, "disagree": 0}, "mean_difference": 1.45, "mean_absolute_difference_as_percent_of_the_mean_size": 17.1, "mean_absolute_difference_in_changes_between_members_as_percent_of_their_mean_size": 3.8}}}, {"quantity": "the product's shortest bond from the centre to that ligand, in Å", "methods_and_checks": ["B3LYP-D4 in C-PCM water, with no outer waters. Each species' form was chosen by ωB97M-V, allowing for outer waters, and so needn't be its lowest without them, or in another method."], "members": [{"member": "chloride, as Cl⁻", "note": "In [TiCl₆]²⁻.", "B3LYP-D4": 2.374}, {"member": "fluoride, as F⁻", "note": "In [TiF₆]²⁻.", "B3LYP-D4": 1.883}]}]}